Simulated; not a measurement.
{"material": "amorphous SiO₂/largely crystalline HfO₂ with an oxide layer of 50% Dy and 50% Nd", "family": "dipole layers between amorphous silica and largely crystalline hafnia", "design": {"dopant": "Dy", "codopant": "Nd", "share": 50}, "added_cations_1e14_per_cm2": {"Dy": 3.63, "Nd": 3.63}, "method": "Learned potentials made this structure. NEP89 quenched the two films, and PET-MAD relaxed them, and then, with every mass set to 25 u, melted the middle of the stack at 5000 K, held it at 3200 K for 4.5 ps, cooled it to 1400 K in 9 ps and then to 100 K, and relaxed it. r²SCAN in our DFT code at 500 eV (PAW, Γ point, dipole correction) then relaxed it for up to 12 steps, towards 0.12 eV/Å. Atoms tagged 0 stayed where the potentials put them, and those tagged 2 moved as one body. The undoped stacks' and crystalline oxides' values were calculated beforehand in our DFT code, with the same PAW files. A threshold shift is the vacuum step of a blank, which is the same stack with a layer of HfO₂, less this stack's. The learned potential is poor for open 4f shells, so it melted Y in place of Dy, and only the DFT relaxation tells the two apart. There Dy is trivalent, with its 4f electrons held in the core, so their levels are left out of the gap. The learned potential is poor for open 4f shells, so it melted La in place of Nd, and only the DFT relaxation tells the two apart. There Nd is trivalent, with its 4f electrons held in the core, so their levels are left out of the gap.", "check_against_measurements": "This method missed its check: for six elements, differences between mean shifts were 0.32 V off, where 0.25 was allowed and predicting no change gives 0.44. That supports a large change's direction, and not its size. The other quantities are unchecked. Measured with Dy alone, in other stacks: about −0.25 V from a 1 nm cap, of which an unknown share reached the interface (Van Elshocht et al., Journal of Vacuum Science and Technology B 27, 209, 2009). No measured shift was compared for Nd.", "limits": "There is no silicon channel, gate metal or fixed charge, and the layer was put at the interface by hand. The potentials have no explicit long-range electrostatics. PET-MAD's energies favour large dipoles more than r²SCAN's do, so it probably exaggerates differences between layers. The slab's free faces can set its gap. The melt's height is fixed by an assumed volume for each oxide, which the added thickness mostly repeats.", "note": "This is one small glass. Its step scatters from glass to glass by 0.6 to 1.2 V, depending on the layer, so only the mean of many is a prediction. A state's shares are as our DFT code divides it among the atoms, and another division would give other shares.", "caution": "Some of these results are doubtful; see the notes after them.", "zero_of_the_shifts": "The blank only adds HfO₂ to HfO₂, which should shift nothing, yet its vacuum step lies 0.26 ± 0.05 V from that of the stack with no layer, for an unknown cause. So the zero of these shifts is unsure by about that much, and those from the blank were mostly more negative than the measured ones.", "threshold_shift_of_all_cells_V": {"mean": -0.592, "standard_error": 0.069, "cells": 128, "mean_from_the_stack_with_no_layer": -0.327}, "r2SCAN": {"vacuum_step_hafnia_less_silica_eV": -0.825, "slab_gap_eV": 4.094, "highest_filled_state_shares": {"O": 0.95, "Si": 0.04, "Hf": 0.0, "Nd": 0.01, "Dy": 0.0}, "lowest_empty_state_shares": {"O": 0.59, "Si": 0.36, "Hf": 0.02, "Nd": 0.02, "Dy": 0.01}, "threshold_shift_V": -0.191, "largest_force_left_eV_per_angstrom": 0.095, "dopants": {"Dy": {"effective_coordination_number": 5.7, "oxygen_bond_angstrom": 2.281, "share_of_its_oxygens_on_Si": 0.32, "share_of_its_oxygens_on_Hf": 0.73}, "Nd": {"effective_coordination_number": 5.1, "oxygen_bond_angstrom": 2.385, "share_of_its_oxygens_on_Si": 0.61, "share_of_its_oxygens_on_Hf": 0.33}}, "Si_O_Si_bridges": 40, "oxygens_on_one_Si": 15, "O_O_bonds": 0}, "structure_from_the_learned_potentials": {"cell_angstrom": [10.5, 10.5, 30.0], "elements": "O Si O O O Si Si Si Si O O Si O O O O Si O O O O O O Si O Si O O O O O Si O O O O Si O O Si O O Si O Si Si O O O Si Si Si Si O Si Si O Si O O O Si Si O O O O O O O O O O Hf O O O Hf Hf Hf O O O Hf O O O O Hf Hf Hf Hf O Hf Hf O O O O O Hf Hf O O O Hf Hf Hf O O O O O O O Hf O O O O O O O Hf O O Hf Hf Hf O O Hf O O O O Hf O O O O O O Hf O Nd O Nd Nd O O Dy O O O O O Nd O Dy Dy Dy O O", "tags": "10011101111111000001100011010111011110101011100001010001110100000111000122221112212121111111212211222121222122221112111221121212211122112211221211111111111111111111", "positions_angstrom": [[1.35, 0.416, 12.057], [4.524, 10.298, 6.157], [1.972, 4.996, 6.703], [3.311, 10.052, 10.461], [4.312, 3.486, 11.088], [3.832, 4.226, 16.72], [3.104, 3.962, 7.274], [10.031, 6.297, 12.383], [6.182, 7.772, 10.535], [1.001, 8.763, 10.321], [8.778, 5.372, 12.889], [1.9, 9.648, 11.311], [4.568, 3.077, 15.886], [9.955, 3.235, 11.982], [4.598, 0.019, 7.795], [3.506, 0.895, 5.494], [0.924, 6.164, 7.169], [7.426, 4.479, 6.55], [9.435, 8.549, 8.867], [2.214, 4.052, 16.483], [7.35, 8.654, 11.337], [1.912, 10.171, 7.099], [0.801, 6.593, 8.738], [9.848, 1.529, 6.502], [2.293, 8.592, 12.584], [8.478, 3.842, 12.34], [3.828, 8.836, 5.933], [6.084, 0.433, 11.678], [4.62, 3.964, 6.606], [4.174, 5.745, 16.193], [1.953, 3.041, 13.176], [0.007, 7.656, 9.692], [3.237, 8.404, 8.452], [7.048, 0.611, 14.846], [7.443, 4.06, 11.102], [4.978, 5.033, 13.788], [0.991, 3.783, 12.144], [7.57, 10.186, 7.751], [9.736, 1.393, 14.544], [2.565, 8.672, 6.977], [8.462, 0.186, 12.667], [9.697, 3.078, 6.908], [8.274, 1.223, 13.924], [5.027, 7.458, 11.57], [5.214, 6.162, 14.906], [2.15, 1.126, 6.377], [9.974, 0.565, 7.815], [9.91, 5.659, 6.785], [6.497, 2.114, 7.138], [3.157, 3.94, 10.194], [7.138, 0.727, 6.567], [7.542, 10.306, 11.376], [8.919, 4.444, 7.256], [8.658, 4.427, 8.875], [4.135, 9.626, 9.08], [7.277, 4.856, 9.687], [5.548, 8.884, 9.482], [1.32, 8.054, 13.843], [6.092, 4.233, 8.753], [1.644, 3.754, 10.605], [2.488, 2.455, 7.273], [8.942, 10.105, 8.633], [6.124, 3.7, 7.209], [1.508, 7.546, 6.495], [8.492, 1.073, 5.722], [6.925, 6.439, 9.884], [8.48, 0.2, 10.078], [9.791, 6.781, 10.85], [3.309, 4.565, 8.739], [6.03, 0.002, 5.621], [0.724, 1.404, 5.644], [0.863, 5.375, 12.445], [3.692, 2.832, 22.688], [5.442, 3.949, 22.969], [0.195, 5.359, 22.487], [5.435, 5.32, 24.438], [2.009, 9.427, 20.851], [7.034, 0.371, 20.504], [8.705, 8.317, 18.963], [7.195, 1.366, 24.079], [7.192, 0.11, 22.497], [3.54, 9.521, 18.762], [1.941, 0.07, 24.451], [3.693, 0.524, 20.177], [7.189, 8.083, 22.68], [7.261, 9.891, 18.758], [10.17, 5.685, 15.619], [1.006, 9.338, 14.816], [0.339, 0.131, 20.385], [2.202, 8.084, 19.25], [0.213, 5.263, 20.31], [8.442, 1.33, 17.666], [3.68, 5.36, 22.488], [5.764, 2.863, 18.967], [8.945, 3.948, 22.972], [8.938, 5.323, 24.439], [7.6, 1.971, 19.517], [5.345, 4.345, 20.73], [8.947, 0.07, 24.449], [5.442, 0.071, 24.452], [5.439, 9.201, 22.979], [3.558, 5.227, 20.253], [3.689, 0.108, 22.495], [1.864, 6.569, 20.454], [0.194, 2.833, 22.69], [3.685, 6.611, 24.073], [1.942, 3.95, 22.976], [5.41, 8.563, 18.766], [0.194, 0.111, 22.491], [0.188, 8.085, 22.683], [5.446, 2.513, 24.498], [1.934, 7.763, 24.502], [9.097, 4.176, 20.857], [5.385, 9.532, 20.673], [1.452, 0.849, 16.658], [3.693, 1.364, 24.079], [9.513, 2.829, 17.042], [8.91, 9.705, 20.812], [6.923, 4.481, 18.473], [1.945, 2.513, 24.506], [5.44, 7.761, 24.501], [0.302, 9.146, 18.92], [1.566, 7.749, 17.315], [7.187, 6.614, 24.068], [9.377, 6.754, 20.017], [7.185, 5.359, 22.483], [0.581, 9.633, 16.798], [8.94, 9.201, 22.975], [0.194, 1.362, 24.079], [4.333, 1.438, 18.398], [1.902, 1.398, 19.944], [1.362, 5.928, 16.332], [7.196, 2.834, 22.685], [8.935, 7.763, 24.5], [3.843, 0.776, 14.3], [0.567, 4.92, 18.361], [1.938, 9.201, 22.976], [3.688, 8.084, 22.689], [1.976, 4.073, 20.777], [4.0, 4.18, 18.391], [1.939, 5.321, 24.449], [8.943, 2.514, 24.506], [8.569, 7.42, 17.232], [0.188, 6.615, 24.072], [5.64, 9.159, 16.866], [8.329, 4.875, 16.646], [10.336, 7.618, 13.267], [7.417, 8.463, 15.55], [4.734, 9.325, 12.865], [7.74, 2.785, 13.368], [2.017, 6.899, 14.677], [7.388, 5.487, 20.287], [10.019, 1.248, 19.005], [6.736, 6.12, 15.517], [9.156, 10.033, 16.85], [4.055, 6.997, 19.224], [6.63, 2.051, 17.209], [4.791, 2.889, 13.346], [5.151, 7.743, 14.49], [1.394, 1.113, 14.147], [5.001, 0.862, 16.299], [1.016, 2.655, 18.034], [6.897, 7.436, 19.473], [5.366, 1.624, 20.668]]}, "structure_after_r2SCAN": {"cell_angstrom": [10.5, 10.5, 30.0], "elements": "O Si O O O Si Si Si Si O O Si O O O O Si O O O O O O Si O Si O O O O O Si O O O O Si O O Si O O Si O Si Si O O O Si Si Si Si O Si Si O Si O O O Si Si O O O O O O O O O O Hf O O O Hf Hf Hf O O O Hf O O O O Hf Hf Hf Hf O Hf Hf O O O O O Hf Hf O O O Hf Hf Hf O O O O O O O Hf O O O O O O O Hf O O Hf Hf Hf O O Hf O O O O Hf O O O O O O Hf O Nd O Nd Nd O O Dy O O O O O Nd O Dy Dy Dy O O", "tags": "10011101111111000001100011010111011110101011100001010001110100000111000122221112212121111111212211222121222122221112111221121212211122112211221211111111111111111111", "positions_angstrom": [[1.411, 0.497, 11.984], [4.524, 10.298, 6.157], [1.972, 4.996, 6.703], [3.356, 10.192, 10.385], [4.456, 3.488, 11.055], [4.476, 4.329, 16.406], [3.104, 3.962, 7.274], [10.244, 6.297, 12.322], [6.162, 7.771, 10.507], [1.054, 8.834, 10.263], [9.013, 5.355, 12.87], [1.973, 9.749, 11.224], [5.151, 3.138, 15.567], [10.055, 3.235, 11.824], [4.598, 0.019, 7.795], [3.506, 0.895, 5.494], [0.924, 6.164, 7.169], [7.426, 4.479, 6.55], [9.435, 8.549, 8.867], [2.856, 4.154, 16.242], [7.276, 8.702, 11.36], [1.912, 10.171, 7.099], [0.801, 6.593, 8.738], [9.848, 1.529, 6.502], [2.514, 8.709, 12.421], [8.629, 3.869, 12.271], [3.828, 8.836, 5.933], [6.253, 0.566, 11.798], [4.62, 3.964, 6.606], [4.812, 5.819, 15.806], [2.012, 3.116, 13.144], [0.053, 7.703, 9.681], [3.237, 8.404, 8.452], [7.411, 0.565, 14.778], [7.506, 4.083, 11.109], [5.785, 5.012, 13.496], [1.098, 3.745, 12.021], [7.57, 10.186, 7.751], [10.014, 1.406, 14.488], [2.565, 8.672, 6.977], [8.695, 0.104, 12.609], [9.697, 3.078, 6.908], [8.586, 1.196, 13.83], [4.961, 7.452, 11.473], [5.931, 6.178, 14.58], [2.15, 1.126, 6.377], [9.974, 0.565, 7.815], [9.91, 5.659, 6.785], [6.497, 2.114, 7.138], [3.27, 3.873, 10.171], [7.138, 0.727, 6.567], [7.635, 10.322, 11.396], [8.919, 4.444, 7.256], [8.658, 4.427, 8.875], [4.135, 9.626, 9.08], [7.283, 4.867, 9.685], [5.563, 8.906, 9.459], [1.645, 8.094, 13.704], [6.092, 4.233, 8.753], [1.776, 3.534, 10.525], [2.488, 2.455, 7.273], [8.942, 10.105, 8.633], [6.124, 3.7, 7.209], [1.508, 7.546, 6.495], [8.492, 1.073, 5.722], [6.945, 6.453, 9.868], [8.492, 0.219, 10.064], [9.831, 6.871, 10.862], [3.309, 4.565, 8.739], [6.03, 0.002, 5.621], [0.724, 1.404, 5.644], [1.052, 5.367, 12.169], [4.399, 3.155, 22.411], [6.149, 4.271, 22.693], [0.902, 5.682, 22.211], [6.142, 5.642, 24.162], [2.712, 9.714, 20.576], [7.716, 0.636, 20.222], [9.35, 8.574, 18.647], [7.902, 1.688, 23.802], [7.9, 0.432, 22.22], [4.222, 9.786, 18.492], [2.648, 0.392, 24.174], [4.343, 0.806, 19.904], [7.896, 8.406, 22.403], [7.863, 10.139, 18.487], [10.896, 5.765, 15.355], [1.335, 9.384, 14.657], [1.006, 0.367, 20.108], [2.897, 8.333, 18.994], [0.908, 5.548, 20.032], [9.06, 1.518, 17.342], [4.387, 5.682, 22.211], [6.45, 3.101, 18.673], [9.653, 4.27, 22.696], [9.646, 5.645, 24.163], [8.304, 2.21, 19.207], [6.048, 4.62, 20.464], [9.654, 0.393, 24.172], [6.15, 0.393, 24.176], [6.147, 9.523, 22.703], [4.265, 5.469, 19.972], [4.396, 0.431, 22.219], [2.567, 6.83, 20.191], [0.902, 3.155, 22.413], [4.393, 6.933, 23.796], [2.65, 4.273, 22.699], [6.074, 8.784, 18.573], [0.901, 0.433, 22.215], [0.895, 8.407, 22.406], [6.153, 2.835, 24.222], [2.642, 8.086, 24.226], [9.814, 4.447, 20.585], [6.054, 9.808, 20.441], [1.986, 0.986, 16.392], [4.4, 1.686, 23.802], [10.117, 3.07, 16.807], [9.581, 9.976, 20.532], [7.625, 4.704, 18.218], [2.652, 2.835, 24.229], [6.147, 8.083, 24.224], [0.986, 9.32, 18.712], [2.233, 7.922, 17.085], [7.894, 6.936, 23.792], [10.08, 7.014, 19.702], [7.892, 5.681, 22.207], [1.163, 9.751, 16.63], [9.647, 9.523, 22.699], [0.901, 1.684, 23.803], [4.901, 1.729, 18.145], [2.526, 1.662, 19.66], [2.034, 6.054, 16.142], [7.903, 3.156, 22.408], [9.643, 8.085, 24.223], [4.22, 0.82, 14.124], [1.245, 5.141, 18.084], [2.645, 9.523, 22.699], [4.395, 8.406, 22.412], [2.683, 4.351, 20.508], [4.724, 4.414, 18.065], [2.646, 5.643, 24.173], [9.65, 2.836, 24.229], [9.211, 7.53, 16.989], [0.895, 6.937, 23.796], [6.217, 9.257, 16.65], [9.039, 5.146, 16.45], [10.656, 7.591, 13.212], [7.912, 8.572, 15.343], [4.911, 9.308, 12.841], [7.965, 2.72, 13.269], [2.583, 7.054, 14.435], [8.094, 5.74, 20.012], [10.661, 1.358, 18.649], [7.412, 6.217, 15.278], [9.723, 10.077, 16.727], [4.746, 7.236, 18.974], [7.21, 2.2, 16.952], [5.364, 2.821, 13.113], [5.854, 7.785, 14.202], [1.761, 1.193, 14.044], [5.506, 0.954, 16.129], [1.622, 2.838, 17.766], [7.591, 7.698, 19.252], [6.051, 1.886, 20.361]]}, "notes_on_the_results": {"known_limit": "Where our DFT code holds a lanthanide's 4f shell in the core, it uses pslibrary's PAW files with an added f projector. That projector was set by agreement with VASP, so a repeat in VASP isn't wholly independent. "}, "run_times": ["melt and quench of 2 cells with the learned potential PET-MAD, 64 runs (164 atoms): 3,372 to 6,911 s each on 4 vCPUs (AMD EPYC).", "r²SCAN relaxation in our DFT code, 128 runs (164 atoms): 130 to 1,704 s each on 16 vCPUs (AMD EPYC, Intel Xeon).", "HSE06 single point in our DFT code, 4 runs (164 atoms): 450 to 790 s each on 16 vCPUs (AMD EPYC)."]}